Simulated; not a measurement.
{"formula": "V3Rh3Pt2", "space_group": "Pmmm", "property": "magnetic moments under pressure", "method": {"name": "r²SCAN, from cells of slightly less and more volume with the shape and atoms relaxed, at 0 K", "program": "dft", "known_error": "In our tests of r²SCAN on three strongly magnetic metals, the net moment's fall with pressure was within 12% of the measured one in two of them, but three times too small in YFe₂, and in 29 crystals whose d ln m/d ln V was 1 or more, another meta-GGA found no magnetic order in half, and typically differed by a factor of two in the rest."}, "notes": ["The values leave out spin–orbit coupling.", "The remaining notes are on the crystal's structure and ground state.", "r²SCAN can give a metal moments that are too large, or that the real one lacks, and can choose the wrong order."], "caution": "The crystal's structure or ground state is in some doubt; see the notes after the results.", "structure": {"cell": {"a": 3.8, "b": 3.828, "c": 7.647}, "sites": [["V", "1a", 0, 0, 0], ["V", "2r", 0, 0.5, 0.2574], ["Rh", "1c", 0, 0, 0.5], ["Rh", "1f", 0.5, 0.5, 0], ["Rh", "1h", 0.5, 0.5, 0.5], ["Pt", "2s", 0.5, 0, 0.2482]], "relaxed_in": "r²SCAN", "starting_structure": "a calculated one from the Alexandria database"}, "values": {"log_moment_slope_with_log_volume": 7.48, "hydrostatic_bulk_modulus_GPa": 220}, "ground_state": {"method": "r²SCAN", "program": "dft", "energy_above_hull_meV_per_atom": 37, "magnetic_order": "antiferromagnetic"}, "notes_on_the_results": {"notes": ["With 2% less and more volume (steps of 0.02 in ln V), and the shape and atoms relaxed, in the same magnetic order, the pressure changes by +4.58 and −4.24 GPa, which is a bulk modulus of 220 GPa. Each 1% of volume changes a by 0.28%, b by 0.34% and c by 0.37%.", "The integral of the spin density's size, which is 0.51 μB per atom, changes by −16.78% when squeezed and by +13.14% when stretched, so d ln m/d ln V is 7.48.", "The remaining notes are on the crystal's structure and ground state.", "In its magnetic order, a distortion strains the crystal by up to 0.2% and shifts atoms by up to 0.01 Å, which is averaged out in the structure that is given."]}, "run_times": {"this_property": ["r²SCAN relaxation in a fixed cell, 7 runs (16 atoms, 405 k-points, spin-polarised): from 74 s (3 steps) to 5.9 min (4 steps) on 16 vCPUs, summing to 21 min."]}}